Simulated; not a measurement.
{"formula": "NiGeTaO6", "space_group": "P4_2nm", "property": "band gap and magnetic moments under pressure", "method": {"name": "r²SCAN+U (U = 2.4 eV on Ni), from cells of slightly less and more volume with the shape and atoms relaxed, at 0 K", "program": "dft", "known_error": "In our tests of r²SCAN on nine mostly stiff crystals without moments, the gap's dE/d ln V was on average 1.0 eV from the measured one and its dE/dP 7 meV per GPa, though a soft crystal's error per GPa can be many times that, and those tests say nothing of a magnet's slopes."}, "notes": ["The slopes leave out spin–orbit coupling, which can change them.", "The remaining notes are on the crystal's structure and ground state.", "In our tests on oxides, the gap in r²SCAN with a U missed measured ones by 0.5 eV on average, and was about as often too wide as too narrow.", "r²SCAN+U can choose the wrong magnetic order, or give one to a crystal that really has none."], "caution": "The crystal's structure or ground state is in some doubt; see the notes after the results.", "structure": {"cell": {"a": 4.573, "c": 8.815}, "sites": [["Ni", "2a", 0, 0, 0], ["Ge", "2a", 0, 0, 0.3324], ["Ta", "2a", 0, 0, 0.6689], ["O", "4c", 0.1914, 0.1914, 0.4928], ["O", "4c", 0.1887, 0.1887, 0.1703], ["O", "4c", 0.2046, 0.2046, 0.8304]], "relaxed_in": "r²SCAN+U (U = 2.4 eV on Ni)", "starting_structure": "a calculated one from the Alexandria database"}, "values": {"gap_slope_with_pressure_meV_per_GPa": 25.0, "gap_slope_with_log_volume_eV": -5.1, "least_direct_gap_slope_with_log_volume_eV": -2.56, "log_moment_slope_with_log_volume": 2.2, "hydrostatic_bulk_modulus_GPa": 204}, "ground_state": {"method": "r²SCAN+U", "program": "dft", "energy_above_hull_meV_per_atom": 99, "band_gap_eV": 0.27, "band_gap_with_spin_orbit_eV": 0.27, "magnetic_order": "ferromagnetic"}, "notes_on_the_results": {"notes": ["With 1% less and more volume (steps of 0.01 in ln V), and the shape and atoms relaxed, in the same magnetic order, the pressure changes by +2.10 and −1.98 GPa, which is a bulk modulus of 204 GPa. Each 1% of volume changes a by 0.42% and c by 0.16%.", "The r²SCAN+U gap changes by +49 meV when squeezed and by −53 meV when stretched, so dE/d ln V is −5.10 eV and dE/dP is 25.0 meV per GPa.", "The least direct gap changes by +26 meV when squeezed and by −25 meV when stretched, so its dE/d ln V is −2.56 eV and its dE/dP is 12.5 meV per GPa.", "The integral of the spin density's size, which is 0.17 μB per atom, changes by −2.08% when squeezed and by +2.32% when stretched, so d ln m/d ln V is 2.20. The net moment doesn't change.", "The remaining notes are on the crystal's structure and ground state.", "A distortion to a lower symmetry strains the crystal by up to 1.1% and shifts atoms by up to 0.07 Å, which is averaged out in the structure that is given."]}, "run_times": {"this_property": ["r²SCAN+U relaxation in a fixed cell, 7 runs (36 atoms, 108 k-points, spin-polarised): from 91 s (1 step) to 4.9 min (7 steps) on 16 vCPUs (AMD EPYC), summing to 24 min.", "r²SCAN+U single point, 3 runs (18 atoms, 192 k-points, spin-polarised): 22 to 26 s each on 16 vCPUs (AMD EPYC), summing to 74 s.", "r²SCAN+U single point with band energies, 3 runs (18 atoms, 192 k-points, spin-polarised): from 52 s (bands at 198 k-points) to 59 s (bands at 199 k-points) on 16 vCPUs (AMD EPYC), summing to 2.7 min.", "Together these used 7.6 vCPU-hours."]}}